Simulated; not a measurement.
{"formula": "YbC6", "space_group": "P6_3/mmc", "property": "Bader charges", "method": {"name": "r²SCAN, with Bader's analysis of the density", "program": "our DFT code", "known_error": "In our tests on over 100 crystals, our DFT code's and VASP's mean charges of an element differed by 0.01 e in the median, and by about 0.3 e at most, in perchlorates, where our DFT code's match a calculation with all the electrons."}, "notes": ["A Bader charge is not an oxidation state: in a salt it's usually smaller, and in an alloy it also counts how the atoms share the space.", "Our own script averages the atoms' charges, and gives any maximum of the density on a bond between two like atoms of a non-metal or metalloid to those atoms.", "Electrons between the atoms, as in an electride, count as an atom's unless the density has a maximum there.", "The values leave out spin–orbit coupling.", "The remaining notes are on the crystal's structure and ground state.", "r²SCAN binds trivalent Yb too weakly, by about 0.6 eV for each Yb atom beyond its usual error, and divalent YbCl₂ by 0.4, in our tests against measurement. It also puts Yb's filled 4f levels too high, which narrows the gap of a compound of divalent Yb or closes it."], "structure": {"cell": {"a": 4.327, "c": 8.802}, "sites": [["Yb", "2c", "1/3", "2/3", 0.25], ["C", "12i", 0.3334, 0, 0]], "relaxed_in": "r²SCAN", "starting_structure": "a calculated one from the Materials Project"}, "values": {"mean_charges_e": {"Yb": 1.38, "C": -0.23}, "mean_basin_volumes_Å3": {"Yb": 19.0, "C": 8.7}}, "ground_state": {"method": "r²SCAN", "program": "our DFT code", "energy_above_hull_meV_per_atom": 61, "magnetic_order": "none"}, "run_times": {"this_property": ["Our DFT code, r²SCAN single point with Bader charges (14 atoms, 864 k-points): 22 s on 4 vCPUs (AMD EPYC)."]}}